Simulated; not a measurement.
{"subject": "3C-SiC with Al on 0.926% of the C sites (4.5×10²⁰ cm⁻³)", "series": ["Dopants on 0.926% of the C sites of 3C-SiC (4.5×10²⁰ cm⁻³)", "Al on C in 3C-SiC"], "host": {"name": "3C-SiC", "space_group": "F-43m", "conventional_vectors_ang": {"a": [4.357, 0.0, 0.0], "b": [0.0, 0.0, 4.357], "c": [0.0, -4.357, 0.0]}, "about": "Its lattice was relaxed beforehand in our DFT code, with r²SCAN.", "conduction_edge_at": "X", "valence_edge_at": "Γ"}, "cell": {"about": "One neutral dopant in a periodic cell with the undoped lattice, so the dopants form an ordered array, all of them substitutional, with no pairs, clusters or compensating defects. It doesn't show whether so much can be dissolved, or how much of it would be active in a real sample. In particular, one neutral dopant can't form a negative DX centre by taking another's electron.", "formula": "Si108C107Al", "nearest_dopants_apart_ang": 13.1, "vectors_ang": [[13.07, 0.0, 0.0], [0.0, 13.07, 0.0], [0.0, 0.0, 13.07]]}, "structure": {"method": "r²SCAN in VASP 6.6.1 (our patched build), on a k-mesh of 3×3×3, through Γ, with our own optimiser. PBEsol first relaxed 6 starts with no symmetry in a cell of 64 atoms: the dopant on its site, with its neighbours moved out or in, with a bond broken in either of two ways, and shaken. r²SCAN then relaxed the lowest few there, each with the symmetry that it nearly had, and the best once more with no symmetry and a bond stretched. The lowest, and up to three others that might be lower at this concentration, were then relaxed in this cell. A form with less symmetry is taken only if it's lower by about 0.03 eV. In r²SCAN, a dopant whose valence differs from the replaced atom's began with a moment, and unless one is given lost it, or was lower without it. A hybrid's own relaxation, which wasn't run, might trap a carrier that this leaves free.", "site": "C site, beside 4 Si", "point_group": "-43m", "keeps_the_site's_symmetry": true, "dopant's_move_ang": 0.0, "bonds_ang": ["Si 2.210", "Si 2.210", "Si 2.210", "Si 2.210"], "moment_bohr_magnetons": 1.0, "the_replaced_atom's_bonds_ang": ["Si 1.887", "Si 1.887", "Si 1.887", "Si 1.887"], "atoms_near_the_dopant_ang": ["Al 0.000 0.000 0.000", "Si -1.276 -1.276 -1.276", "Si 1.276 1.276 -1.276", "Si 1.276 -1.276 1.276", "Si -1.276 1.276 1.276", "C 0.006 2.247 2.247", "C -0.006 2.247 -2.247", "C -0.006 -2.247 2.247", "C 0.006 -2.247 -2.247", "C 2.247 0.006 2.247", "C 2.247 -0.006 -2.247", "C 2.247 2.247 0.006", "C 2.247 -2.247 -0.006", "C -2.247 -0.006 2.247", "C -2.247 0.006 -2.247", "C -2.247 2.247 -0.006", "C -2.247 -2.247 0.006", "Si -1.093 1.093 -3.281", "Si -1.093 3.281 -1.093", "Si -1.093 -3.281 1.093", "Si -1.093 -1.093 3.281", "Si 1.093 1.093 3.281", "Si 1.093 3.281 1.093", "Si 1.093 -3.281 -1.093", "Si 1.093 -1.093 -3.281", "Si 3.281 1.093 1.093", "Si 3.281 -1.093 -1.093", "Si -3.281 1.093 -1.093", "Si -3.281 -1.093 1.093"]}, "lattice_strain": {"method": "r²SCAN in VASP 6.6.1 (our patched build): the doped cell's stress, less the undoped cell's and corrected for the plane waves' cutoff and the forces left on its atoms, over the host's stiffness. This is the strain that would free the cell, to first order, averaged over the dopant's orientations. It includes the free carriers' own effect. The bands below are at the undoped lattice, and the gap's further change is the undoped host's under this strain, in r²SCAN.", "known_error": "Against measured lattices, for 17 dopants in Si, Ge, diamond, GaAs, GaSb and two oxides, the median error in the strain over the dopants' density was 0.25 Å³, or 9%, with every sign right, which passed our check. In those oxides, Nb's in SrTiO₃ was 1% too large, and Sn's in In₂O₃ 37% too small. It has no layered host.", "mean_linear_strain_percent": 0.276, "linear_strain_over_the_dopants'_density_ang3": 6.15, "gap's_further_change_eV": 0.005}, "bands": {"method": "Each method is a self-consistent run in VASP 6.6.1 (our patched build) on the structure above, with a Gaussian smearing of 0.08 eV and no spin–orbit coupling. Our own script unfolds its orbitals by projecting them on the host's Bloch states. A doped cell's band edge is where most of the weight of the host's edge state has gone, so the dopant's own states may lie in the gap beyond it. Where the dopant splits degenerate states, an edge or valley is the mean of those that fold onto one k-point of the cell. Changes are from the same cell with no dopant, and an edge's own shift is against the mean potential at the cores of the host's atoms beyond the dopant's neighbours. A share on an atom is that of the weight within all the atoms' spheres. Carriers count as free where over half of their orbital (or 35%, if that gives a whole number of them) lies on the host's few states nearest the edge, or nearly all on its nearest dozen, and the edge itself holds some. Two filled orbitals that share one such state evenly count as one. The plane waves reach 430 eV, with the PAW files Al_GW, C_GW and Si_GW. The array folds host states near the valence edge onto each other, and the dopant's self-consistent potential mixes them. The scattering potential is the root-mean-square matrix element between those that first become nearly level, about 0.05 eV from the edge and 0.48 Å⁻¹ apart, times the cell's volume. Where a second band is nearly level at the same wavevector, the mean includes the element with it too, which may be zero by symmetry. In the Born approximation the rate of scattering between them goes as its square. It isn't a mobility, and says nothing of scattering between other states. It's left out where the dopant mixes them strongly with further levels. Levels are from the doped cell's valence edge, and their ranges are over the k-points that were run. The dopant's own are the states with over a quarter of their weight on it, within the energies that were looked at.", "known_error": "Which of a dopant's carriers are bound, and its own levels, weren't checked against measurements, and one dopant in a cell can't be a mixture of charge states. Mo on 6.25% of In₂O₃'s In sites has no free electrons here in HSE06, though measured Mo-doped films have 2 to 5×10²⁰ cm⁻³. In our tests on F in ZnO and Al in Si, a cutoff of 620 eV with finer grids moved the meta-GGAs' change of gap, Fermi level and mass by at most 1%. For Al in 54 atoms of Si, a finer k-mesh moved HSE06's by 3%, 1% and under 1%. The array's shape matters. For 147 dopants in two shapes of cell, scaled to one concentration, r²SCAN's change of gap differed by a median of 0.012 eV (28% of it), and for one in ten by over 0.04 eV, or more than its own size.", "r²SCAN, a meta-GGA": {"k_mesh": "4×4×4, shifted off Γ", "spin": "It was started with a moment, and the array's moments are all parallel. An edge's level is the two spins' mean.", "outcome": "It gives no free carriers to the host's bands. The Fermi level lies in a partly filled band of the dopant's own making.", "moment_bohr_magnetons": {"cell": 1.0, "in_the_dopant's_sphere": 0.13, "in_its_neighbours'": 0.19}, "undoped_gap_eV": 1.72, "gap_change_eV": 0.078, "conduction_edge": {"shift_eV": 0.01, "weight_kept_percent": 98, "on_the_dopant_percent": 1.0, "split_in_the_minority_spin_between": [{"shift_eV": -0.015, "weight_percent": 32}, {"shift_eV": 0.028, "weight_percent": 66}], "minority_spin_over_majority_eV": 0.007}, "valence_edge": {"shift_eV": -0.068, "weight_kept_percent": 87, "on_the_dopant_percent": 0.4, "split_in_the_majority_spin_between": [{"shift_eV": -0.072, "weight_percent": 87}, {"shift_eV": 0.924, "weight_percent": 9}], "minority_spin_over_majority_eV": 0.007}, "valence_band_at_the_level_that_one_hole_for_each_dopant_would_reach": {"slope_over_the_undoped_band's": 0.96, "at_each_pair_of_k_points": [0.98, 0.98, 0.97, 0.95], "with_only_the_seven_nearest_put_down_to_the_array": 0.96, "with_the_array's_own_slowing": 0.92, "weight_kept_percent": 82, "on_the_dopant_percent": 0.2, "on_the_replaced_atom_when_undoped_percent": 0.7}, "scattering_potential_for_holes_eV_ang3": 82.0, "impurity_bands_in_the_gap": [{"spin": "majority", "mean_eV": 0.93, "range_eV": [0.87, 0.99], "filled_percent": 100, "on_the_dopant_percent": 19, "on_its_neighbours_percent": 29, "can_hold_electrons": 3}, {"spin": "minority", "mean_eV": 1.22, "range_eV": [1.17, 1.28], "filled_percent": 67, "on_the_dopant_percent": 20, "on_its_neighbours_percent": 30, "can_hold_electrons": 3}], "energies_looked_at_eV": [-1.2, 5.3]}, "TASK, a meta-GGA made for band gaps": {"k_mesh": "4×4×4, shifted off Γ", "spin": "It was started with a moment, and the array's moments are all parallel. An edge's level is the two spins' mean.", "outcome": "It gives no free carriers to the host's bands. The Fermi level lies in a partly filled band of the dopant's own making.", "moment_bohr_magnetons": {"cell": 1.0, "in_the_dopant's_sphere": 0.15, "in_its_neighbours'": 0.2}, "undoped_gap_eV": 1.99, "gap_change_eV": 0.077, "conduction_edge": {"shift_eV": 0.007, "weight_kept_percent": 98, "on_the_dopant_percent": 1.0, "split_in_the_minority_spin_between": [{"shift_eV": -0.021, "weight_percent": 32}, {"shift_eV": 0.028, "weight_percent": 66}], "minority_spin_over_majority_eV": 0.009}, "valence_edge": {"shift_eV": -0.07, "weight_kept_percent": 87, "on_the_dopant_percent": 0.4, "split_in_the_majority_spin_between": [{"shift_eV": -0.075, "weight_percent": 87}, {"shift_eV": 1.004, "weight_percent": 9}], "minority_spin_over_majority_eV": 0.009}, "valence_band_at_the_level_that_one_hole_for_each_dopant_would_reach": {"slope_over_the_undoped_band's": 0.96, "at_each_pair_of_k_points": [0.98, 0.98, 0.97, 0.94], "with_only_the_seven_nearest_put_down_to_the_array": 0.96, "with_the_array's_own_slowing": 0.92, "weight_kept_percent": 82, "on_the_dopant_percent": 0.2, "on_the_replaced_atom_when_undoped_percent": 0.7}, "scattering_potential_for_holes_eV_ang3": 86.0, "impurity_bands_in_the_gap": [{"spin": "majority", "mean_eV": 1.01, "range_eV": [0.95, 1.07], "filled_percent": 100, "on_the_dopant_percent": 19, "on_its_neighbours_percent": 29, "can_hold_electrons": 3}, {"spin": "minority", "mean_eV": 1.33, "range_eV": [1.28, 1.39], "filled_percent": 67, "on_the_dopant_percent": 19, "on_its_neighbours_percent": 30, "can_hold_electrons": 3}], "energies_looked_at_eV": [-1.2, 5.6]}, "LAK, a meta-GGA made for gaps and bonding": {"k_mesh": "4×4×4, shifted off Γ", "spin": "It was started with a moment, and the array's moments are all parallel. An edge's level is the two spins' mean.", "outcome": "It gives no free carriers to the host's bands. The Fermi level lies in a partly filled band of the dopant's own making.", "moment_bohr_magnetons": {"cell": 1.0, "in_the_dopant's_sphere": 0.14, "in_its_neighbours'": 0.2}, "undoped_gap_eV": 2.135, "gap_change_eV": 0.066, "conduction_edge": {"shift_eV": -0.002, "weight_kept_percent": 98, "on_the_dopant_percent": 1.0, "split_in_the_minority_spin_between": [{"shift_eV": -0.043, "weight_percent": 32}, {"shift_eV": 0.024, "weight_percent": 66}], "minority_spin_over_majority_eV": 0.008}, "valence_edge": {"shift_eV": -0.068, "weight_kept_percent": 88, "on_the_dopant_percent": 0.4, "split_in_the_majority_spin_between": [{"shift_eV": -0.072, "weight_percent": 88}, {"shift_eV": 0.978, "weight_percent": 9}], "minority_spin_over_majority_eV": 0.008}, "valence_band_at_the_level_that_one_hole_for_each_dopant_would_reach": {"slope_over_the_undoped_band's": 0.96, "at_each_pair_of_k_points": [0.97, 0.97, 0.96, 0.94], "with_only_the_seven_nearest_put_down_to_the_array": 0.96, "with_the_array's_own_slowing": 0.92, "weight_kept_percent": 82, "on_the_dopant_percent": 0.2, "on_the_replaced_atom_when_undoped_percent": 0.7}, "scattering_potential_for_holes_eV_ang3": 81.0, "impurity_bands_in_the_gap": [{"spin": "majority", "mean_eV": 0.99, "range_eV": [0.93, 1.05], "filled_percent": 100, "on_the_dopant_percent": 20, "on_its_neighbours_percent": 29, "can_hold_electrons": 3}, {"spin": "minority", "mean_eV": 1.3, "range_eV": [1.25, 1.35], "filled_percent": 67, "on_the_dopant_percent": 20, "on_its_neighbours_percent": 31, "can_hold_electrons": 3}], "energies_looked_at_eV": [-1.2, 5.7]}, "no_result": {"HSE06": "It wasn't run in this cell."}, "agreement": "The methods agree on the number of free carriers. At the undoped lattice the gap widens in r²SCAN, TASK and LAK."}, "run_times": ["PBEsol relaxation of a doped cell in VASP, 6 runs (64 atoms): 155 to 382 s each on 8 vCPUs (AMD EPYC, Intel Xeon).", "r²SCAN relaxation of a doped cell in VASP (64 atoms): 971 s on 16 vCPUs (AMD EPYC).", "r²SCAN relaxation of a doped cell in VASP, 3 runs (64 to 216 atoms): 845 to 4,093 s each on 32 vCPUs (AMD EPYC).", "r²SCAN stress of the doped cell in VASP (216 atoms): 2,369 s on 32 vCPUs (AMD EPYC).", "r²SCAN stress of the undoped cell in VASP (216 atoms): 1,620 s on 32 vCPUs (AMD EPYC).", "r²SCAN bands of the doped cell in VASP (216 atoms): 3,535 s on 32 vCPUs (AMD EPYC).", "r²SCAN bands of the undoped cell in VASP (216 atoms): 1,839 s on 32 vCPUs (AMD EPYC).", "TASK bands of the doped cell in VASP (216 atoms): 3,806 s on 32 vCPUs (AMD EPYC).", "TASK bands of the undoped cell in VASP (216 atoms): 2,108 s on 32 vCPUs (AMD EPYC).", "LAK bands of the doped cell in VASP (216 atoms): 5,987 s on 32 vCPUs (AMD EPYC).", "LAK bands of the undoped cell in VASP (216 atoms): 2,272 s on 32 vCPUs (AMD EPYC)."]}